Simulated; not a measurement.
{"material": "amorphous Sn₅₈Ga₃₃Ge₉ oxide", "family": "amorphous oxide semiconductors", "design": {"base": "Sn", "second": "Ge", "second_percent": 9, "third": "Ga", "third_percent": 33, "fourth": null, "fourth_percent": 0}, "nominal_atomic_percent": {"Ga": 11.64, "Ge": 3.17, "O": 64.73, "Sn": 20.46}, "method": "One cell of this glass, which learned potentials quenched from the melt and DFT then relaxed. One cell's values scatter about the glass's. Springs kept the hot anions from pairing. So fast a quench leaves more disorder than a real glass has, and the composition may really crystallise or unmix. VASP then calculated the cells in r²SCAN+rVV10 at one k-point, without spin. A cell counts as relaxed if no force is over 0.15 eV/Å. A learned potential proposes how the ions follow a strain or a field, and directions in which it slides are pinned. That can leave one cell's modulus a fifth too high. The moduli are Voigt's averages, an upper bound. Neighbours are counted within 1.32 times the cation's usual distance to its three nearest anions, and their means are over the cations. The mean bond length averages each kind of bond's median. The formation energy is from the elements' crystals and molecules, whose runs had their own cutoff and k-meshes, with no correction. The electrons' responses are plain r²SCAN's. The spectrum is of independent electrons on a finer mesh, with the empty bands raised by HSE06's shift. Tauc's line is fitted where α is 30,000 to 200,000 per cm, and no gap is given where it ends well below the cells' lowest transitions. The index is at 633 nm, from ε∞ in a finite field, with that spectrum's dispersion.", "check_against_measurements": {"summary": "Against measurements on dense films and bulk glasses of oxides and oxynitrides, this method's mean error, and its root-mean-square error in a change, were: density 1% low and 5% (45 cases); Young's modulus 18% low and 21% (29 cases); index 1% high and 3% (34 cases); dielectric constant κ 3% low and 37% (76 cases); Tauc gap 13% low and 23% (31 cases, and 1 with no value). Over amorphous materials of all sorts, they were 1% high and 2% for 50 bond lengths, and 1% high and 13% for 53 coordination numbers. No formation energy or thermal conductivity was compared.", "properties": {"density": {"bar": "met", "least_change_taken_as_resolved": "12%"}, "Young's modulus": {"bar": "missed, with an error in a change of 21% (23% among films), against a bar of 11% and 64% for predicting no change", "least_change_taken_as_resolved": "26%"}, "refractive index": {"bar": "missed, with an error in a change of 4.1% among films, against a bar of 3.5% and 19% for predicting no change", "least_change_taken_as_resolved": "7%"}, "dielectric constant κ": {"bar": "missed, with an error in a change of 37% (45% among films), against a bar of 15% and 90% for predicting no change", "least_change_taken_as_resolved": "57%"}, "mean bond length": {"bar": "missed, with an error in a change of 2.7% among films, against a bar of 2% and 22% for predicting no change", "least_change_taken_as_resolved": "4%"}, "mean coordination number": {"bar": "missed, with an error in a change of 13% (15% among films), against a bar of 10% and 69% for predicting no change", "least_change_taken_as_resolved": "17%"}}}, "atoms_in_the_cell": {"Ga": 12, "Ge": 3, "O": 66, "Sn": 21}, "density_g_per_cm3": 5.91, "youngs_modulus_gpa": 94.197, "mean_coordination": 5.417, "mean_bond_length_angstrom": 2.014, "formation_energy_ev_per_atom": -1.786, "bulk_modulus_gpa": 85.02, "shear_modulus_gpa": 35.807, "failures": [], "structure_from_the_learned_potential": {"cubic_cell_side_angstrom": 10.94, "positions_angstrom": {"Ga": [[3.09, 7.406, 7.641], [8.548, 2.507, 6.771], [10.042, 6.95, 0.827], [8.624, 8.519, 3.056], [4.569, 1.398, 6.032], [7.173, 10.371, 0.754], [8.393, 5.362, 2.861], [4.383, 7.823, 4.606], [9.381, 8.817, 9.828], [9.148, 3.374, 0.848], [2.753, 10.812, 8.164], [3.013, 5.553, 3.478]], "Ge": [[5.483, 9.715, 6.984], [9.384, 10.866, 5.041], [7.753, 4.939, 5.818]], "O": [[8.408, 1.522, 0.902], [0.726, 10.358, 2.451], [2.828, 1.018, 6.551], [10.224, 4.808, 3.316], [10.589, 3.538, 10.588], [0.655, 3.333, 7.918], [4.393, 6.645, 2.872], [10.207, 7.596, 2.638], [7.024, 1.759, 7.893], [1.42, 2.29, 4.428], [3.892, 10.863, 1.646], [1.365, 6.626, 8.444], [0.005, 8.333, 10.666], [2.972, 0.213, 10.082], [7.655, 3.682, 10.57], [0.026, 10.757, 5.857], [4.595, 10.805, 8.013], [7.625, 3.278, 5.285], [3.785, 4.057, 4.33], [8.612, 6.026, 4.694], [0.195, 0.434, 0.023], [4.275, 1.358, 4.13], [4.655, 2.864, 1.729], [9.454, 1.655, 8.451], [9.524, 1.006, 3.664], [4.553, 3.517, 9.84], [10.174, 2.449, 5.782], [8.424, 7.582, 10.818], [2.171, 4.205, 2.376], [6.401, 5.087, 8.782], [5.897, 1.474, 10.727], [10.246, 7.103, 6.648], [3.836, 5.64, 7.783], [0.568, 8.326, 4.868], [2.238, 1.745, 1.466], [8.734, 9.832, 1.739], [2.062, 9.081, 7.554], [8.23, 10.308, 10.117], [8.789, 9.285, 4.677], [6.201, 5.724, 5.802], [1.025, 0.646, 8.196], [0.57, 4.954, 5.811], [5.906, 9.095, 0.674], [7.549, 7.056, 2.569], [7.021, 9.432, 7.695], [3.199, 9.185, 3.939], [1.5, 6.565, 3.332], [5.48, 10.745, 5.516], [6.495, 0.384, 2.391], [2.104, 2.805, 10.159], [9.668, 5.923, 9.26], [8.309, 0.604, 6.219], [2.237, 8.562, 1.084], [9.77, 9.514, 8.165], [5.961, 6.146, 0.19], [10.572, 2.537, 1.952], [7.79, 3.622, 2.431], [0.663, 6.017, 0.608], [8.781, 4.466, 7.216], [3.409, 6.386, 5.292], [8.983, 5.351, 1.024], [4.573, 8.266, 6.531], [3.657, 7.601, 9.472], [4.916, 2.996, 6.852], [5.754, 8.714, 3.586], [2.938, 5.514, 10.875]], "Sn": [[0.267, 1.971, 9.481], [4.835, 10.499, 3.355], [5.773, 7.496, 1.736], [6.572, 2.245, 1.658], [10.522, 2.947, 3.898], [8.217, 0.028, 8.204], [0.195, 8.907, 6.79], [2.04, 10.629, 0.869], [1.816, 7.25, 10.402], [7.867, 5.714, 10.123], [1.457, 8.541, 3.062], [3.832, 1.894, 0.027], [1.015, 1.824, 6.474], [4.484, 4.781, 6.098], [1.436, 4.174, 0.529], [10.77, 5.318, 7.686], [6.334, 2.984, 9.209], [9.995, 0.506, 1.721], [10.771, 6.383, 4.658], [4.551, 5.624, 9.7], [3.051, 2.542, 3.142]]}}, "structure_relaxed_by_dft": {"cubic_cell_side_angstrom": 10.896, "positions_angstrom": {"Ga": [[3.066, 7.361, 7.594], [8.498, 2.495, 6.727], [9.977, 6.933, 0.864], [8.513, 8.469, 3.072], [4.615, 1.359, 6.095], [7.122, 10.304, 0.734], [8.336, 5.317, 2.84], [4.419, 7.763, 4.612], [9.354, 8.771, 9.788], [9.099, 3.357, 0.807], [2.756, 10.779, 8.124], [2.975, 5.521, 3.51]], "Ge": [[5.512, 9.654, 6.96], [9.351, 10.825, 5.001], [7.688, 4.937, 5.802]], "O": [[8.383, 1.515, 0.865], [0.729, 10.312, 2.442], [2.831, 1.056, 6.534], [10.18, 4.798, 3.266], [10.534, 3.552, 10.498], [0.676, 3.329, 7.849], [4.367, 6.613, 2.898], [10.111, 7.54, 2.681], [6.982, 1.709, 7.848], [1.419, 2.243, 4.393], [3.873, 10.811, 1.691], [1.337, 6.621, 8.404], [0.024, 8.323, 10.653], [2.994, 0.205, 10.032], [7.601, 3.659, 10.465], [0.046, 10.73, 5.816], [4.62, 10.835, 7.914], [7.526, 3.273, 5.271], [3.769, 4.022, 4.366], [8.555, 5.998, 4.667], [0.208, 0.431, 0.006], [4.304, 1.362, 4.166], [4.639, 2.863, 1.731], [9.416, 1.666, 8.401], [9.485, 1.009, 3.62], [4.528, 3.527, 9.817], [10.119, 2.446, 5.729], [8.37, 7.559, 10.782], [2.142, 4.168, 2.414], [6.355, 5.111, 8.71], [5.855, 1.459, 10.658], [10.188, 7.082, 6.588], [3.77, 5.58, 7.784], [0.613, 8.311, 4.857], [2.237, 1.737, 1.463], [8.685, 9.769, 1.737], [2.075, 9.055, 7.515], [8.213, 10.274, 10.085], [8.759, 9.229, 4.692], [6.136, 5.737, 5.781], [1.01, 0.63, 8.157], [0.566, 4.95, 5.735], [5.836, 9.042, 0.631], [7.478, 6.991, 2.54], [7.028, 9.36, 7.708], [3.24, 9.156, 3.977], [1.487, 6.558, 3.281], [5.537, 10.674, 5.488], [6.481, 0.379, 2.367], [2.092, 2.807, 10.117], [9.608, 5.952, 9.185], [8.276, 0.591, 6.187], [2.264, 8.521, 1.094], [9.75, 9.478, 8.126], [5.922, 6.101, 0.201], [10.553, 2.54, 1.906], [7.747, 3.581, 2.427], [0.625, 5.979, 0.598], [8.731, 4.449, 7.188], [3.361, 6.369, 5.321], [8.919, 5.315, 0.994], [4.586, 8.212, 6.534], [3.634, 7.577, 9.439], [4.946, 2.993, 6.922], [5.789, 8.674, 3.568], [2.913, 5.488, 10.867]], "Sn": [[0.272, 1.978, 9.423], [4.855, 10.463, 3.382], [5.715, 7.459, 1.72], [6.545, 2.228, 1.612], [10.504, 2.951, 3.855], [8.206, 0.03, 8.178], [0.205, 8.871, 6.758], [2.046, 10.583, 0.86], [1.795, 7.214, 10.374], [7.827, 5.695, 10.066], [1.52, 8.538, 3.08], [3.816, 1.905, 0.025], [0.996, 1.794, 6.427], [4.453, 4.752, 6.114], [1.4, 4.141, 0.567], [10.723, 5.303, 7.627], [6.265, 2.997, 9.084], [9.953, 0.489, 1.69], [10.705, 6.388, 4.591], [4.516, 5.612, 9.679], [3.068, 2.507, 3.15]]}}, "run_times": ["melt and quench on the learned potential PET-MAD-S 1.6 (with VASP's single points, to correct its pressure), 6 runs (102 atoms): 2,424 to 4,033 s each on 16 vCPUs (AMD EPYC, Intel Xeon).", "r²SCAN+rVV10 relaxation in VASP, 6 runs (102 atoms): 836 to 1,835 s each on 16 vCPUs (AMD EPYC, Intel Xeon).", "r²SCAN response to a field in VASP, 4 runs (102 atoms): 2,515 to 3,643 s each on 16 vCPUs (AMD EPYC, Intel Xeon).", "r²SCAN+rVV10 force constants in VASP, 4 runs (102 atoms): 1,628 to 2,254 s each on 16 vCPUs (AMD EPYC, Intel Xeon).", "r²SCAN+rVV10 elastic constants in VASP, 6 runs (102 atoms): 2,688 to 3,545 s each on 16 vCPUs (AMD EPYC).", "HSE06 levels in VASP, 4 runs (102 atoms): 264 to 396 s each on 16 vCPUs (AMD EPYC, Intel Xeon).", "r²SCAN optical spectrum in VASP, 4 runs (102 atoms): 1,699 to 2,208 s each on 16 vCPUs (AMD EPYC).", "r²SCAN response to a field in VASP (again, by damped steps, as the Born charges had missed their sum rule) (102 atoms): 7,383 s on 16 vCPUs (AMD EPYC)."]}